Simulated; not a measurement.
{"formula": "Sc3Zn2Al", "space_group": "Cmmm", "property": "electric field gradients and quadrupole couplings", "method": {"name": "r²SCAN", "program": "dft", "known_error": "In our tests on 74 crystals, 83 quadrupole couplings of various elements lay typically 10% from the measured ones, and within 25% four times in five, though small ones can be far off."}, "notes": ["The gradients are for atoms at rest. Vzz is the tensor's principal value of largest size. A coupling is the size of eQVzz/h, for the isotope's tabulated quadrupole moment Q (Stone, IAEA, INDC(NDS)-0833, 2021). A site's number counts its element's sites in the structure's order."], "caution": "Some of these results are doubtful; see the notes after them.", "structure": {"cell": {"a": 4.734, "b": 14.221, "c": 3.342}, "sites": [["Sc", "2a", 0, 0, 0], ["Sc", "4i", 0, 0.3294, 0], ["Zn", "4j", 0, 0.1631, 0.5], ["Al", "2c", 0.5, 0, 0.5]], "relaxed_in": "r²SCAN", "starting_structure": "a calculated one from the Alexandria database"}, "values": {"sites": {"Sc1": {"Vzz_1e21_V_per_m2": 0.65, "asymmetry": 0.64, "isotope": "45Sc", "quadrupole_coupling_size_MHz": 3.44, "highest_NQR_line_MHz": 0.705}, "Sc2": {"Vzz_1e21_V_per_m2": -0.19, "asymmetry": 0.9, "isotope": "45Sc", "quadrupole_coupling_size_MHz": 1.01, "highest_NQR_line_MHz": 0.198}, "Zn": {"Vzz_1e21_V_per_m2": -0.38, "asymmetry": 0.69, "isotope": "67Zn", "quadrupole_coupling_size_MHz": 1.12, "highest_NQR_line_MHz": 0.313}, "Al": {"Vzz_1e21_V_per_m2": 0.43, "asymmetry": 0.67, "Vzz_axis": "along c", "isotope": "27Al", "quadrupole_coupling_size_MHz": 1.54, "highest_NQR_line_MHz": 0.431}}}, "ground_state": {"method": "r²SCAN", "program": "dft", "energy_above_hull_meV_per_atom": 0, "magnetic_order": "none"}, "notes_on_the_results": {"notes": ["By Löwdin's projections, Al's p orbital along the axis of Vzz holds 0.85 electrons, and the two across it 1.03 each on average. These counts move charge from anions to cations, so they compare only between sites with like neighbours, and to about 0.03 electron. In our tests an imbalance of under 0.2 electron followed the gradient poorly.", "At Sc1, Sc2 and Zn, a coarser mesh of k-points may change the gradient by up to a quarter, or by 0.04 × 10²¹ V/m² where it is small.", "Where the asymmetry is near 1, Vzz's sign and axis say little."]}, "run_times": {"this_property": ["r²SCAN single point with electric field gradients (6 atoms, 3,264 k-points): 12 s on 16 vCPUs (AMD EPYC).", "r²SCAN single point with electric field gradients (6 atoms, 1,650 k-points): 25 s on 4 vCPUs (AMD EPYC).", "r²SCAN single point (6 atoms, 768 k-points): 18 s on 4 vCPUs (AMD EPYC).", "Together these used 6.1 vCPU-minutes."]}}